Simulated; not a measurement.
{"formula": "PbTeO4", "space_group": "C2/c", "property": "electric field gradients and quadrupole couplings", "method": {"name": "r²SCAN", "program": "dft", "known_error": "In our tests on 74 crystals, 83 quadrupole couplings of various elements lay typically 10% from the measured ones, and within 25% four times in five, though small ones can be far off."}, "notes": ["The gradients are for atoms at rest. Vzz is the tensor's principal value of largest size. A coupling is the size of eQVzz/h, for the isotope's tabulated quadrupole moment Q (Stone, IAEA, INDC(NDS)-0833, 2021). A site's number counts its element's sites in the structure's order.", "Spin–orbit coupling is left out, which can move the gradients at and beside Pb and Te. In our tests it moved some heavy elements' by next to nothing, and Bi's in Bi₂Se₃ by over half.", "We haven't compared a gradient at Pb with measurement, so the known error doesn't cover it.", "The remaining notes are on the crystal's structure and ground state.", "The gap in r²SCAN is typically 20 to 30% too narrow, by our tests."], "caution": "Some of these results are doubtful; see the notes after them.", "structure": {"cell": {"a": 12.392, "b": 4.97, "c": 5.449, "beta": 105.66}, "sites": [["Pb", "4e", 0, 0.2431, 0.25], ["Te", "4c", 0.25, 0.25, 0], ["O", "8f", 0.1044, 0.384, 0.9406], ["O", "8f", 0.1969, 0.0486, 0.6773]], "relaxed_in": "r²SCAN", "starting_structure": "a calculated one from the Open Quantum Materials Database"}, "values": {"sites": {"Pb": {"Vzz_1e21_V_per_m2": -18.6, "asymmetry": 0.98}, "Te": {"Vzz_1e21_V_per_m2": -22.2, "asymmetry": 0.11}, "O1": {"Vzz_1e21_V_per_m2": 14.6, "asymmetry": 0.3, "Vzz_axis": "towards a neighbouring Te", "isotope": "17O", "quadrupole_coupling_size_MHz": 9.01, "highest_NQR_line_MHz": 2.66}, "O2": {"Vzz_1e21_V_per_m2": 14.0, "asymmetry": 0.5, "Vzz_axis": "at 21° to its shortest bond (to Te)", "isotope": "17O", "quadrupole_coupling_size_MHz": 8.69, "highest_NQR_line_MHz": 2.5}}}, "ground_state": {"method": "r²SCAN", "program": "dft", "energy_above_hull_meV_per_atom": 0, "magnetic_order": "none"}, "notes_on_the_results": {"notes": ["By Löwdin's projections, O1's p orbital along the axis of Vzz holds 1.43 electrons, and the two across it 1.80 each on average; O2's p orbital along the axis of Vzz holds 1.45 electrons, and the two across it 1.81 each on average. These counts move charge from anions to cations, so they compare only between sites with like neighbours, and to about 0.03 electron. In our tests such counts followed large changes of a gradient, but not always those of about 10%.", "Where the asymmetry is near 1, Vzz's sign and axis say little."]}, "run_times": {"this_property": ["r²SCAN single point with electric field gradients (12 atoms, 240 k-points): 32 s on 4 vCPUs (Intel Xeon).", "r²SCAN single point (12 atoms, 240 k-points): 15 s on 4 vCPUs (AMD EPYC).", "Together these used 3.1 vCPU-minutes."]}}